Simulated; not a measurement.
{"formula": "YIn2", "space_group": "P6/mmm", "property": "relaxed structure and formation energy", "method": {"name": "r²SCAN", "program": "dft", "known_error": "On alloys and other crystals with few anions or none in our tests, it missed measured formation enthalpies by 0.05 eV per atom and volumes by 1.5% on average. Its competing phases and elements may have used any of our builds. Put on one zero, their energies agreed within 0.13 meV per atom in nine of ten, but about one magnetic run in fifty ended in another state."}, "notes": ["A learned potential took the relaxation's first steps, and DFT finished it. No distortion of lower symmetry was looked for, except any that an order of spins or orbitals brings, so the crystal may be unstable against one.", "The hull is built from a list of measured and predicted phases of these elements, in the same method. Most of those were relaxed by a learned potential and then loosely by DFT, which in a few left the potential's cell as it was.", "In our tests the cohesive energies of 22 transition metals missed by 0.4 eV per atom on average, and a compound carries its elements' errors in proportion.", "The states at the Fermi level are averaged over about 0.1 eV.", "The formation energy is relative to hcp Y (ferromagnetic in r²SCAN, unlike the real metal; the moments lower that metal by about 40 meV per Y atom) and tetragonal In."], "structure": {"cell": {"a": 4.934, "c": 3.582}, "sites": [["Y", "1a", 0, 0, 0], ["In", "2d", "1/3", "2/3", 0.5]], "relaxed_in": "r²SCAN", "before_relaxation": {"source": "a calculated one from the Alexandria database", "space_group": "P6/mmm", "cell": {"a": 4.973, "c": 3.571}, "sites": [["Y", "1a", 0, 0, 0], ["In", "2d", "1/3", "2/3", 0.5]]}}, "values": {"formation_energy_eV_per_atom": -0.543, "energy_above_hull_meV_per_atom": 48, "cohesive_energy_eV_per_atom": 3.52, "band_gap_eV": 0.0, "states_at_fermi_level_per_eV_per_atom": 0.45, "unenhanced_sommerfeld_coefficient_mJ_per_K2_per_mol_of_atoms": 1.05, "density_g_per_cm3": 7.0, "volume_Å3_per_atom": 25.17, "magnetic_order": "none", "dimensions_of_bonding": 3, "is_polar": false, "nearest_neighbours_Å": {"In–In": 2.85, "Y–In": 3.36}, "neighbours": {"Y": "12 In at 3.36 Å and 2 Y at 3.58 Å", "In": "5 In (3 at 2.85 and 2 at 3.58 Å) and 6 Y at 3.36 Å"}, "lowest_mixture_of_other_formulas": [{"formula": "Y3In5", "space_group": "Pnma", "share_of_atoms": 0.667, "formation_energy_eV_per_atom": -0.621, "structure_is_from": "the Materials Project"}, {"formula": "YIn3", "space_group": "Pm-3m", "share_of_atoms": 0.333, "formation_energy_eV_per_atom": -0.528, "structure_is_from": "the Materials Project"}], "energy_above_that_mixture_meV_per_atom": 48}, "notes_on_the_results": {"notes": ["Another structure of this formula, one built by analogy with a form of LuIn₂, in space group Cmmm, lies 30 meV per atom below the crystal. That structure has a formation energy of −0.573 eV per atom and 25.4 Å³ per atom, and is listed with 6 atoms in its primitive cell. On its own mesh of k-points, that structure's gap is zero in r²SCAN.", "The relaxed crystal is itself among the listed phases, one built by analogy with a form of YGa₂.", "No lower state came from starting with parallel or opposed spins."]}, "run_times": {"relaxation_and_ground_state": ["The learned potential PET-MAD, first guess at the structure, which DFT may not use (3 atoms): 7 s on 4 vCPUs (AMD EPYC).", "r²SCAN single point, 9 runs: from 3 s (3 atoms, 480 k-points, light settings) to 13 s (6 atoms, 245 k-points, spin-polarised, light settings) on 4 vCPUs (Intel Xeon), summing to 70 s.", "r²SCAN relaxation (3 atoms, 640 k-points, 6 steps): 16 s on 4 vCPUs (Intel Xeon).", "r²SCAN relaxation (3 atoms, 3,528 k-points, 6 steps): 9 s on 16 vCPUs (Intel Xeon).", "r²SCAN single point with band energies (3 atoms, 704 k-points, bands at 230 k-points): 6 s on 4 vCPUs (Intel Xeon).", "Together these used 9.0 vCPU-minutes."]}}